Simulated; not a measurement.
{"formula": "NaMgRhH6", "space_group": "F-43m", "property": "relaxed structure and formation energy", "method": {"name": "r²SCAN", "program": "dft", "known_error": "On compounds other than oxides and halides in our tests, it missed measured formation enthalpies by 0.06 eV per atom and volumes by 1.6% on average. Its competing phases and elements may have used any of our builds. Put on one zero, their energies agreed within 0.13 meV per atom in nine of ten, but about one magnetic run in fifty ended in another state."}, "notes": ["A learned potential took the relaxation's first steps, and DFT finished it. No distortion of lower symmetry was looked for, except any that an order of spins or orbitals brings, so the crystal may be unstable against one.", "The hull is built from a list of measured and predicted phases of these elements, in the same method. Most of those were relaxed by a learned potential and then loosely by DFT, which in a few left the potential's cell as it was.", "In our tests the cohesive energies of 22 transition metals missed by 0.4 eV per atom on average, and a compound carries its elements' errors in proportion.", "The formation energy leaves out zero-point energy, which matters with so much hydrogen.", "The formation energy is relative to bcc Na, hcp Mg, fcc Rh and H₂ molecules.", "Our list of phases has no other structure of this formula, so none was compared.", "The gap in r²SCAN is typically 20 to 30% too narrow, by our tests."], "structure": {"cell": {"a": 6.796}, "sites": [["Na", "4a", 0, 0, 0], ["Mg", "4b", 0.5, 0.5, 0.5], ["Rh", "4c", 0.25, 0.25, 0.25], ["H", "24g", 0.0086, 0.25, 0.25]], "relaxed_in": "r²SCAN", "before_relaxation": {"source": "a calculated one, made by putting other elements into a structure from the Materials Project or the Crystallography Open Database and relaxing it with the learned potential PET-OMat", "space_group": "F-43m", "cell": {"a": 6.823}, "sites": [["Na", "4a", 0, 0, 0], ["Mg", "4b", 0.5, 0.5, 0.5], ["Rh", "4c", 0.25, 0.25, 0.25], ["H", "24g", 0.0076, 0.25, 0.25]]}}, "values": {"formation_energy_eV_per_atom": -0.377, "energy_above_hull_meV_per_atom": 0, "cohesive_energy_eV_per_atom": 2.85, "band_gap_eV": 3.33, "gap_is_direct": false, "least_direct_gap_eV": 3.85, "density_g_per_cm3": 3.31, "volume_Å3_per_atom": 8.72, "magnetic_order": "none", "dimensions_of_bonding": 3, "is_polar": false, "nearest_neighbours_Å": {"Rh–H": 1.64, "Mg–H": 2.4, "Na–H": 2.4}, "neighbours": {"Na": "12 H at 2.40 Å [NaH₁₂ cuboctahedron]", "Mg": "12 H at 2.40 Å [MgH₁₂ cuboctahedron]", "Rh": "6 H at 1.64 Å [RhH₆ octahedron]", "H": "1 Rh at 1.64 Å, 2 Na at 2.40 Å and 2 Mg at 2.40 Å"}, "shortest_distances_of_other_pairs_Å": {"Na–Rh": 2.94, "Mg–Rh": 2.94, "Na–Mg": 3.4}, "lowest_mixture_of_other_formulas": [{"formula": "Mg3Rh2H12", "space_group": "R3m", "share_of_atoms": 0.63, "formation_energy_eV_per_atom": -0.324, "structure_is_from": "our own calculations"}, {"formula": "Na3RhH6", "space_group": "Pnma", "share_of_atoms": 0.37, "formation_energy_eV_per_atom": -0.415, "structure_is_from": "the Materials Project"}], "energy_above_that_mixture_meV_per_atom": -19}, "notes_on_the_results": {"notes": ["Through its 12 H, Na shares faces with 6 Mg and 4 Rh, and corners with 12 Na. Through its 12 H, Mg shares faces with 6 Na and 4 Rh, and corners with 12 Mg. Through its 6 H, Rh shares faces with 4 Na and 4 Mg.", "No moments survive from a start with parallel spins.", "The band gap is indirect, from a point near k = (0.41, 0.41, 0) to X. The least direct gap lies at X. Here k is in the reciprocal axes of the conventional cell."]}, "run_times": {"relaxation_and_ground_state": ["The learned potential PET-MAD, first guess at the structure, which DFT may not use (9 atoms): 15 s on 4 vCPUs (Intel Xeon).", "r²SCAN single point, 2 runs (9 atoms): 4 s (5×5×5 k-mesh, spin-polarised) and 6 s (8×8×8 k-mesh) on 4 vCPUs.", "r²SCAN relaxation (9 atoms, 5×5×5 k-mesh, 4 steps): 5 s on 4 vCPUs (Intel Xeon Platinum 8488C).", "r²SCAN single point with band energies, 2 runs (9 atoms, 5×5×5 k-mesh): 4 s (bands at 16 k-points) and 5 s (bands at 48 k-points) on 4 vCPUs (Intel Xeon 6975P-C).", "Together these used 2.6 vCPU-minutes."]}}